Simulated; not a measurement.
{"formula": "AlTa7N8", "space_group": "Fm-3m", "property": "thermal expansion", "method": {"name": "harmonic phonons by finite displacements in r²SCAN", "program": "Our DFT code for the forces and phonopy 4.13 for the interpolation, with our own scripts for the force constants and sums", "known_error": "In our tests of r²SCAN, 11 of 136 crystals with a measured structure had an imaginary mode, and in 7 crystals whose lowest mode was at 20i to 73i cm⁻¹, VASP's lay within 9 cm⁻¹ of it."}, "notes": ["The electrons are smeared by 0.15 eV, which weakens any anomaly that comes from the Fermi surface.", "In a metal an imaginary mode can depend on the functional: in our test on a compound without moments, one of about 70i cm⁻¹ in r²SCAN was a real 75 in PBEsol.", "The k-points can move a metal's low modes far: in our tests a denser mesh raised one by half in one metal, and made a large imaginary one real in another.", "The values leave out spin–orbit coupling."], "caution": "Some of these results are doubtful; see the notes after them.", "structure": {"cell": {"a": 8.722}, "sites": [["Al", "4a", 0, 0, 0], ["Ta", "4b", 0.5, 0.5, 0.5], ["Ta", "24d", 0, 0.25, 0.25], ["N", "8c", 0.25, 0.25, 0.25], ["N", "24e", 0.2285, 0, 0]], "relaxed_in": "r²SCAN", "starting_structure": "an ordered model of a disordered alloy, made by putting other elements into a structure from the Materials Project or the Crystallography Open Database and relaxing it with the learned potential PET-OMat"}, "values": {"mean_linear_expansion_at_300_K_1e-6_per_K": null}, "ground_state": {"method": "r²SCAN", "program": "our DFT code", "energy_above_hull_meV_per_atom": 373, "magnetic_order": "none"}, "notes_on_the_results": {"notes": ["No expansion was calculated, since the quasi-harmonic approximation needs every phonon to be real.", "The imaginary modes weren't calculated again with more k-points, although too few can make one where the bands are steep.", "There are imaginary modes at 3 of the 3 wavevectors that were calculated. The lowest calculated mode is 161i cm⁻¹ at Γ. It has 90% of its kinetic energy on Ta and 10% on N. N moves furthest. So the crystal, as calculated, would distort at 0 K, unless zero-point motion prevents it. Heat can make such a structure stable, which harmonic phonons can't show."]}, "run_times": {"this_property": ["Our DFT code, r²SCAN single point (16 atoms, 6×6×6 k-mesh): 11 s on 4 vCPUs (AMD EPYC).", "Our DFT code, r²SCAN single point, 17 runs: from 10 s (16 atoms, 6×6×6 k-mesh) to 36 s (32 atoms, 108 k-points) on 16 vCPUs (AMD EPYC), summing to 6.9 min.", "phonopy, phonon spectrum and thermal properties from given force constants (16 atoms): 2 s on 4 vCPUs (AMD EPYC).", "phonopy, phonon density of states from given force constants (16 atoms): 1 s on 4 vCPUs (Intel Xeon).", "Together these used 1.9 vCPU-hours."]}}